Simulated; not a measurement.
{"formula": "ScPd6Sn", "space_group": "P4/mmm", "property": "optical response and colour of a metal", "method": {"name": "r²SCAN", "program": "dft", "known_error": "In our tests on 21 metals, its reflectance near 633 nm missed the measured one by 4 percentage points in the median, but by 19 to 28 in copper, TiN and AuAl₂, and in an earlier test by 38 in VN."}, "notes": ["The spectrum is that of independent particles, without local fields or spin–orbit coupling. The free electrons' damping isn't calculated, but taken as 0.1 eV. The transitions between bands are smeared by 0.1 eV, and their lifetimes, which would smooth peaks and dips, are left out.", "A reflectance is a flat surface's at normal incidence, and the colour is that of its mirror reflection in daylight. They and ε are means over polarisations. The film is free-standing and has that mean ε, and the sunlight is AM1.5G. The sphere is far smaller than the wavelength, and a value for a range is a mean over photon energy. The dip is the lowest clear local minimum from 390 to 750 nm, and its place is only rough.", "The lowest plasmon is taken as the first energy at which ε₁ rises through zero with an ε₂ under 2, or under 5 if that zero is sharp."], "structure": {"cell": {"a": 5.628, "c": 4.003}, "sites": [["Sc", "1a", 0, 0, 0], ["Pd", "2f", 0, 0.5, 0], ["Pd", "4k", 0.2487, 0.2487, 0.5], ["Sn", "1c", 0.5, 0.5, 0]], "relaxed_in": "r²SCAN", "starting_structure": "a calculated one from the Alexandria database"}, "values": {"unscreened_plasma_energy_of_free_electrons_eV": 3.83, "least_unscreened_plasma_energy_over_polarisations_eV": 3.73, "polarisation_of_plasmon_and_onset": "none, as they are those of the mean ε", "lowest_plasmon_eV": null, "interband_onset_eV": null, "reflectance_percent": {"450 nm": 62, "550 nm": 57, "633 nm": 58, "650 nm": 59}, "permittivity_at_633_nm": {"ε1": -1.0, "ε2": 24}, "dip_in_reflectance": {"wavelength_nm": 580, "reflectance_percent": 56}, "interband_ε2": {"0.5 eV": 21, "0.75 eV": 21, "1 eV": 33, "1.25 eV": 43, "1.5 eV": 43, "2 eV": 24, "3 eV": 15, "5 eV": 7.0}, "plasmonic_quality_−ε1/ε2_at_633_nm": 0.04, "colour_CIELAB": {"L*": 81, "a*": 1, "b*": -3, "C*": 4}, "sunlight_absorbed_by_an_opaque_piece_percent": 40, "daylight_through_a_10_nm_film_percent": 17, "width_of_hyperbolic_range_eV": 0.0, "absorption_of_a_small_sphere_in_water_um2_per_um3": {"400 to 700 nm": 12, "700 to 1350 nm": 3.2}, "mean_interband_ε2_from_800_to_2500_nm": 33}, "ground_state": {"method": "r²SCAN", "program": "dft", "energy_above_hull_meV_per_atom": 1, "magnetic_order": "none"}, "notes_on_the_results": {"notes": ["The free electrons' plasma energy is 3.83 eV (3.7 across c and 4.0 along c). The mean ε₁ first rises through zero at 0.60 eV, but with an ε₂ of 28 that is too damped to count as a plasmon. The mean ε has no plasmon up to 24 eV.", "Up to 8 eV, the mean ε₂ of the transitions between bands has a local peak of 46 at 1.4 eV. It is already over 1 at 0.3 eV, the lowest energy that is looked at, so no onset is given.", "At 633 nm, by axis, ε is −4.9 + 25i across c and 6.7 + 23i along c. Depending on the polarisation, it reflects 61% across c and 52% along c, a contrast of 9 points.", "The absorption of a small sphere of it in water has no strong, clear peak between 0.5 and 5 eV, but rises to 70 μm² per μm³ by 5 eV. The sphere's plasmon needs ε₁ near −3.5 and a small ε₂.", "From 1.53 eV to 2.43 eV, ε₁ is negative for one polarisation and positive for another, and that is the widest of several such stretches. But to count as hyperbolic it has to be larger in size than ε₂ in both, and no such range is 0.05 eV wide. Within that stretch it comes nearest at 1.88 eV, where ε is −6.1 + 27i across c and 4.9 + 22i along c."]}, "run_times": {"this_property": ["r²SCAN single point with independent-particle optics (8 atoms, 448 k-points, 112-point k-mesh for the optics, 142 bands, k·p interpolation between the k-points): 90 s on 4 vCPUs (AMD EPYC)."]}}